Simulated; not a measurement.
{"material": "amorphous SiO₂/largely crystalline HfO₂ with an oxide layer of 75% Ce and 25% Sr", "family": "dipole layers between amorphous silica and largely crystalline hafnia", "design": {"dopant": "Sr", "codopant": "Ce", "share": 75}, "added_cations_1e14_per_cm2": {"Ce": 5.44, "Sr": 1.81}, "method": "Learned potentials made this structure. NEP89 quenched the two films, and PET-MAD relaxed them, and then, with every mass set to 25 u, melted the middle of the stack at 5000 K, held it at 3200 K for 4.5 ps, cooled it to 1400 K in 9 ps and then to 100 K, and relaxed it. r²SCAN at 500 eV (PAW, Γ point, dipole correction) then relaxed it for up to 12 steps, towards 0.12 eV/Å. Atoms tagged 0 stayed where the potentials put them, and those tagged 2 moved as one body. The undoped stacks' and crystalline oxides' values were calculated beforehand in the DFT code, with the same PAW files. A threshold shift is the vacuum step of a blank, which is the same stack with a layer of HfO₂, less this stack's.", "check_against_measurements": "This method missed its check: for six elements, differences between mean shifts were 0.32 V off, where 0.25 was allowed and predicting no change gives 0.44. That supports a large change's direction, and not its size. The other quantities are unchecked. No measured shift was compared for Ce. Measured with Sr alone, in other stacks: the most negative of five caps of unknown dose (Kirsch et al., Applied Physics Letters, 2008), whose shifts were 0.25 to 0.6 V in size (Sivasubramani et al., VLSI Symposium 2007).", "limits": "There is no silicon channel, gate metal or fixed charge, and the layer was put at the interface by hand. The potentials have no explicit long-range electrostatics. PET-MAD's energies favour large dipoles more than r²SCAN's do, so it probably exaggerates differences between layers. The slab's free faces can set its gap. The melt's height is fixed by an assumed volume for each oxide, which the added thickness mostly repeats.", "note": "This is one small glass. Its step scatters from glass to glass by 0.6 to 1.2 V, depending on the layer, so only the mean of many is a prediction. A state's shares are as the DFT code divides it among the atoms, and another division would give other shares.", "zero_of_the_shifts": "The blank only adds HfO₂ to HfO₂, which should shift nothing, yet its vacuum step lies 0.26 ± 0.05 V from that of the stack with no layer, for an unknown cause. So the zero of these shifts is unsure by about that much, and those from the blank were mostly more negative than the measured ones.", "threshold_shift_of_all_cells_V": {"mean": -0.599, "standard_error": 0.063, "cells": 122, "mean_from_the_stack_with_no_layer": -0.347}, "r2SCAN": {"vacuum_step_hafnia_less_silica_eV": -1.489, "slab_gap_eV": 1.275, "highest_filled_state_shares": {"O": 0.93, "Si": 0.0, "Hf": 0.05, "Ce": 0.02, "Sr": 0.0}, "lowest_empty_state_shares": {"O": 0.04, "Si": 0.0, "Hf": 0.0, "Ce": 0.96, "Sr": 0.0}, "threshold_shift_V": -0.336, "largest_force_left_eV_per_angstrom": 0.092, "dopants": {"Ce": {"effective_coordination_number": 5.35, "oxygen_bond_angstrom": 2.246, "share_of_its_oxygens_on_Si": 0.39, "share_of_its_oxygens_on_Hf": 0.54}, "Sr": {"effective_coordination_number": 6.02, "oxygen_bond_angstrom": 2.618, "share_of_its_oxygens_on_Si": 0.69, "share_of_its_oxygens_on_Hf": 0.46}}, "Si_O_Si_bridges": 40, "oxygens_on_one_Si": 16, "O_O_bonds": 0}, "structure_from_the_learned_potentials": {"cell_angstrom": [10.5, 10.5, 29.0], "elements": "O Si O O O O O O Si Si O O O Si O O O Si O O Si O O O Si Si O Si Si Si Si O O O O O O Si Si O Si O Si O O O O O Si Si O O O Si O O O Si O O Si O Si O O Si Si O O O O O Hf O O O Hf O O O O O O O O O Hf O Hf O O O O O O O Hf O O O O O Hf O Hf O O O Hf O Hf Hf Hf O O O Hf O Hf Hf O O O Hf Hf O Hf O Hf O O Hf O O O Hf O Hf Hf Hf O Hf O O O O O O O O O Ce O Ce O O O O O Ce Sr Ce O Sr Ce Ce", "tags": "1100001100011111010100011011000110001000100101011100010010010101011010002121112222112222121221221112211112122222121211112112212221221111121221111111111111111111111111", "positions_angstrom": [[0.745, 4.34, 11.656], [0.65, 1.321, 9.122], [7.84, 9.416, 5.526], [8.157, 5.403, 7.316], [1.144, 0.239, 5.773], [3.814, 4.537, 5.514], [10.082, 1.505, 15.331], [6.8, 0.971, 9.561], [5.002, 1.686, 6.049], [2.759, 5.348, 6.476], [5.724, 2.92, 5.303], [4.905, 3.23, 17.583], [4.842, 9.935, 10.143], [8.971, 1.059, 16.414], [7.179, 8.859, 9.927], [7.755, 4.459, 14.836], [7.448, 3.324, 8.824], [9.943, 3.773, 10.875], [1.737, 1.59, 7.895], [8.33, 6.912, 11.418], [8.158, 5.497, 5.688], [0.932, 2.723, 5.575], [3.029, 6.828, 5.895], [9.37, 4.809, 9.725], [8.348, 8.453, 10.941], [9.995, 9.21, 8.579], [9.769, 8.6, 10.06], [2.065, 5.222, 11.949], [6.322, 9.556, 6.092], [4.019, 7.942, 6.51], [8.679, 4.283, 8.366], [5.302, 5.643, 9.863], [8.545, 9.316, 12.282], [1.177, 5.092, 6.375], [6.14, 9.698, 7.71], [0.122, 8.522, 5.53], [2.525, 4.797, 13.479], [4.744, 5.787, 8.372], [5.435, 4.437, 5.757], [9.903, 0.354, 8.628], [4.617, 10.168, 11.743], [5.652, 0.36, 5.432], [0.051, 3.935, 6.153], [0.594, 10.239, 12.544], [9.838, 3.474, 7.548], [5.089, 3.042, 9.922], [8.956, 8.503, 7.566], [1.616, 0.574, 10.189], [1.831, 0.422, 11.765], [6.182, 2.342, 8.956], [4.578, 7.365, 7.947], [5.369, 8.294, 5.679], [9.338, 4.465, 5.199], [5.435, 8.182, 13.944], [8.583, 6.984, 5.288], [2.973, 9.179, 6.42], [10.455, 2.49, 10.002], [1.333, 9.26, 6.377], [5.412, 1.902, 7.594], [3.235, 4.585, 11.013], [9.041, 8.372, 5.944], [6.552, 7.035, 13.835], [1.845, 1.586, 6.276], [5.55, 9.125, 12.586], [5.596, 4.886, 7.32], [4.837, 4.383, 10.812], [6.224, 9.975, 9.296], [3.397, 1.702, 5.866], [3.057, 9.867, 12.023], [3.217, 5.222, 8.059], [0.969, 8.95, 7.934], [6.674, 5.241, 5.059], [6.618, 7.644, 23.515], [9.706, 6.19, 13.661], [0.074, 5.906, 23.888], [9.572, 9.323, 20.305], [6.728, 9.137, 17.024], [6.507, 6.364, 19.467], [2.516, 9.402, 23.936], [5.321, 9.394, 23.885], [2.835, 4.147, 22.112], [0.115, 4.158, 21.925], [4.386, 9.431, 20.325], [9.763, 4.275, 18.511], [2.517, 5.896, 23.93], [8.091, 0.648, 22.124], [6.617, 0.645, 23.512], [7.763, 9.398, 23.941], [0.73, 3.873, 19.847], [0.122, 0.649, 21.928], [4.994, 8.351, 17.91], [0.067, 2.409, 23.879], [2.84, 0.647, 22.12], [2.698, 7.52, 19.078], [5.372, 7.639, 21.927], [8.093, 7.652, 22.131], [0.091, 0.499, 19.741], [1.472, 1.972, 19.371], [6.775, 2.38, 19.754], [5.364, 4.144, 21.919], [2.511, 2.401, 23.93], [4.059, 0.443, 18.201], [8.359, 2.753, 18.62], [9.219, 6.339, 20.303], [6.321, 3.741, 16.019], [0.123, 7.663, 21.936], [2.236, 4.172, 18.358], [8.087, 4.153, 22.118], [3.955, 5.896, 22.402], [7.758, 2.398, 23.93], [9.205, 5.902, 22.415], [1.367, 4.15, 23.508], [1.705, 6.076, 17.781], [5.37, 0.64, 21.924], [2.008, 10.441, 16.684], [5.32, 5.89, 23.88], [5.38, 0.693, 19.747], [5.789, 9.19, 15.182], [3.021, 9.124, 17.85], [4.889, 7.51, 19.774], [5.316, 2.397, 23.877], [9.552, 2.365, 20.286], [6.773, 10.39, 18.58], [1.373, 7.652, 23.518], [1.368, 0.651, 23.513], [4.191, 2.379, 20.219], [3.956, 9.397, 22.407], [7.763, 5.895, 23.939], [9.2, 2.402, 22.405], [1.217, 5.789, 19.976], [0.073, 9.41, 23.899], [3.951, 2.398, 22.401], [7.898, 2.29, 16.657], [5.028, 1.116, 12.347], [10.44, 7.036, 18.058], [3.189, 6.052, 15.022], [7.268, 4.428, 17.941], [6.613, 4.146, 23.507], [0.472, 7.724, 19.901], [9.209, 9.402, 22.419], [2.841, 7.65, 22.123], [8.389, 6.13, 18.538], [1.39, 9.575, 19.198], [4.088, 5.763, 20.316], [0.8, 8.72, 14.637], [2.18, 1.709, 12.708], [8.876, 3.584, 12.066], [3.951, 7.577, 14.021], [5.547, 4.307, 12.246], [1.536, 5.259, 15.947], [1.682, 6.772, 11.945], [1.393, 0.213, 14.699], [9.545, 1.033, 17.984], [4.055, 2.788, 13.622], [2.807, 7.39, 16.598], [2.785, 2.158, 15.306], [5.77, 2.279, 14.787], [8.158, 10.27, 15.948], [4.69, 4.801, 15.32], [0.011, 7.924, 12.845], [0.026, 4.004, 14.423], [5.386, 4.162, 19.558], [7.812, 7.594, 17.362], [7.178, 0.411, 13.613], [7.66, 5.458, 12.934], [2.938, 2.199, 17.578]]}, "structure_after_r2SCAN": {"cell_angstrom": [10.5, 10.5, 29.0], "elements": "O Si O O O O O O Si Si O O O Si O O O Si O O Si O O O Si Si O Si Si Si Si O O O O O O Si Si O Si O Si O O O O O Si Si O O O Si O O O Si O O Si O Si O O Si Si O O O O O Hf O O O Hf O O O O O O O O O Hf O Hf O O O O O O O Hf O O O O O Hf O Hf O O O Hf O Hf Hf Hf O O O Hf O Hf Hf O O O Hf Hf O Hf O Hf O O Hf O O O Hf O Hf Hf Hf O Hf O O O O O O O O O Ce O Ce O O O O O Ce Sr Ce O Sr Ce Ce", "tags": "1100001100011111010100011011000110001000100101011100010010010101011010002121112222112222121221221112211112122222121211112112212221221111121221111111111111111111111111", "positions_angstrom": [[0.777, 4.251, 11.656], [0.678, 1.275, 9.114], [7.84, 9.416, 5.526], [8.157, 5.403, 7.316], [1.144, 0.239, 5.773], [3.814, 4.537, 5.514], [10.282, 1.196, 15.287], [6.816, 0.931, 9.555], [5.002, 1.686, 6.049], [2.759, 5.348, 6.476], [5.724, 2.92, 5.303], [5.128, 2.882, 17.524], [4.862, 9.825, 10.112], [9.155, 0.697, 16.335], [7.222, 8.825, 9.923], [7.909, 4.226, 14.804], [7.448, 3.324, 8.824], [9.984, 3.714, 10.844], [1.737, 1.59, 7.895], [8.345, 6.786, 11.344], [8.158, 5.497, 5.688], [0.932, 2.723, 5.575], [3.029, 6.828, 5.895], [9.398, 4.773, 9.729], [8.38, 8.336, 10.916], [9.995, 9.21, 8.579], [9.798, 8.558, 10.047], [2.125, 5.1, 11.917], [6.322, 9.556, 6.092], [4.019, 7.942, 6.51], [8.679, 4.283, 8.366], [5.318, 5.6, 9.858], [8.587, 9.149, 12.286], [1.177, 5.092, 6.375], [6.14, 9.698, 7.71], [0.122, 8.522, 5.53], [2.632, 4.614, 13.411], [4.744, 5.787, 8.372], [5.435, 4.437, 5.757], [9.903, 0.354, 8.628], [4.631, 9.962, 11.711], [5.652, 0.36, 5.432], [0.051, 3.935, 6.153], [0.631, 10.119, 12.556], [9.838, 3.474, 7.548], [5.11, 2.969, 9.924], [8.956, 8.503, 7.566], [1.616, 0.472, 10.17], [1.853, 0.283, 11.738], [6.207, 2.304, 8.943], [4.578, 7.365, 7.947], [5.369, 8.294, 5.679], [9.338, 4.465, 5.199], [5.477, 7.971, 13.909], [8.583, 6.984, 5.288], [2.973, 9.179, 6.42], [10.512, 2.454, 9.98], [1.333, 9.26, 6.377], [5.412, 1.902, 7.594], [3.254, 4.484, 10.934], [9.041, 8.372, 5.944], [6.603, 6.834, 13.821], [1.845, 1.586, 6.276], [5.548, 8.89, 12.533], [5.596, 4.886, 7.32], [4.855, 4.32, 10.777], [6.255, 9.929, 9.29], [3.397, 1.702, 5.866], [3.061, 9.692, 11.979], [3.217, 5.222, 8.059], [0.969, 8.95, 7.934], [6.674, 5.241, 5.059], [6.864, 7.238, 23.443], [9.764, 6.013, 13.571], [0.32, 5.499, 23.816], [9.801, 8.928, 20.235], [6.92, 8.759, 16.94], [6.726, 5.979, 19.382], [2.762, 8.996, 23.864], [5.567, 8.987, 23.813], [3.081, 3.74, 22.04], [0.361, 3.751, 21.853], [4.608, 9.039, 20.24], [10.004, 3.887, 18.417], [2.763, 5.49, 23.857], [8.337, 0.241, 22.052], [6.863, 0.238, 23.44], [8.009, 8.992, 23.869], [0.944, 3.473, 19.774], [0.368, 0.242, 21.856], [5.202, 7.95, 17.83], [0.313, 2.003, 23.807], [3.087, 0.24, 22.048], [2.891, 7.149, 19.036], [5.618, 7.232, 21.854], [8.339, 7.245, 22.058], [0.291, 0.113, 19.667], [1.697, 1.575, 19.305], [7.026, 1.976, 19.677], [5.61, 3.737, 21.847], [2.757, 1.994, 23.858], [4.33, 0.065, 18.129], [8.588, 2.382, 18.529], [9.43, 5.928, 20.232], [6.506, 3.442, 15.963], [0.369, 7.256, 21.864], [2.436, 3.774, 18.263], [8.333, 3.746, 22.046], [4.201, 5.489, 22.33], [8.004, 1.992, 23.858], [9.451, 5.495, 22.342], [1.613, 3.744, 23.436], [1.89, 5.698, 17.736], [5.616, 0.234, 21.852], [2.272, 10.134, 16.649], [5.566, 5.483, 23.808], [5.636, 0.291, 19.682], [5.865, 8.984, 15.136], [3.239, 8.771, 17.819], [5.111, 7.117, 19.7], [5.562, 1.99, 23.805], [9.779, 1.981, 20.204], [7.013, 9.969, 18.508], [1.619, 7.245, 23.446], [1.614, 0.244, 23.441], [4.439, 1.976, 20.136], [4.202, 8.991, 22.335], [8.009, 5.488, 23.867], [9.447, 1.996, 22.333], [1.431, 5.391, 19.877], [0.319, 9.003, 23.827], [4.197, 1.991, 22.328], [8.07, 1.922, 16.569], [5.072, 0.888, 12.343], [10.638, 6.68, 17.999], [3.341, 5.764, 14.991], [7.499, 4.052, 17.891], [6.859, 3.739, 23.435], [0.707, 7.349, 19.838], [9.455, 8.995, 22.347], [3.088, 7.243, 22.051], [8.611, 5.764, 18.458], [1.61, 9.215, 19.136], [4.325, 5.364, 20.234], [0.954, 8.496, 14.585], [2.282, 1.569, 12.647], [8.917, 3.467, 12.022], [4.002, 7.354, 14.012], [5.56, 4.216, 12.216], [1.688, 4.929, 15.884], [1.763, 6.65, 11.916], [1.596, -0.051, 14.672], [9.747, 0.657, 17.894], [4.168, 2.574, 13.55], [2.979, 7.047, 16.568], [2.98, 1.859, 15.248], [5.914, 2.054, 14.689], [8.347, 9.908, 15.856], [4.859, 4.531, 15.29], [0.06, 7.769, 12.804], [0.082, 3.802, 14.357], [5.646, 3.771, 19.52], [8.0, 7.211, 17.256], [7.231, 0.166, 13.619], [7.714, 5.284, 12.882], [3.178, 1.824, 17.524]]}, "run_times": ["melt and quench of 2 cells with the learned potential PET-MAD, 64 runs (166 atoms): 2,033 to 5,588 s each on 4 vCPUs (AMD EPYC, Intel Xeon).", "r²SCAN relaxation, 128 runs (166 atoms): 487 to 14,001 s each on 16 vCPUs (AMD EPYC, Intel Xeon).", "HSE06 single point, 4 runs (166 atoms): 531 to 1,068 s each on 16 vCPUs (AMD EPYC, Intel Xeon)."]}